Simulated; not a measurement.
{"formula": "Ni2Pt4Cu3", "space_group": "C2/m", "property": "electric field gradients and quadrupole couplings", "method": {"name": "r²SCAN", "program": "our DFT code", "known_error": "These runs use our DFT code's usual PAW data, as the ground state did."}, "notes": ["The gradients are for atoms at rest. Vzz is the tensor's principal value of largest size. A coupling is the size of eQVzz/h, for the isotope's tabulated quadrupole moment Q (Stone, IAEA, INDC(NDS)-0833, 2021). A site's number counts its element's sites in the structure's order.", "Spin–orbit coupling is left out, which can move the gradients at and beside Pt. In our tests it moved some heavy elements' by next to nothing, and Bi's in Bi₂Se₃ by over half.", "At Ni, Cu1 and Cu2, a coarser mesh of k-points may change the gradient by up to a quarter, or by 0.04 × 10²¹ V/m² where it is small.", "The gradients are those of the magnetic state, whose order, uneven filling of the orbitals or slight distortion can give a site a gradient or an asymmetry that the structure's symmetry forbids. Where it makes a site's atoms differ, the largest is given. An NQR line leaves out the hyperfine field of that order, which would split it.", "The remaining notes are on the crystal's structure and ground state.", "r²SCAN can give a metal moments that are too large, or that the real one lacks, and can choose the wrong order."], "structure": {"cell": {"a": 8.152, "b": 3.812, "c": 7.918, "beta": 105.76}, "sites": [["Ni", "4i", 0.3323, 0, 0.7752], ["Pt", "4i", 0.005, 0, 0.3338], ["Pt", "4i", 0.334, 0, 0.1129], ["Cu", "2a", 0, 0, 0], ["Cu", "4i", 0.3341, 0, 0.4492]], "relaxed_in": "r²SCAN", "starting_structure": "a calculated one from the Alexandria database"}, "values": {"sites": {"Ni": {"Vzz_1e21_V_per_m2": 3.86, "asymmetry": 0.31, "isotope": "61Ni", "quadrupole_coupling_size_MHz": 15.1, "highest_NQR_line_MHz": 7.67}, "Pt1": {"Vzz_1e21_V_per_m2": -3.68, "asymmetry": 0.18, "Vzz_axis": "at 58° to its shortest bond (to Cu)"}, "Pt2": {"Vzz_1e21_V_per_m2": 7.59, "asymmetry": 0.21, "Vzz_axis": "at 47° to its shortest bond (to Ni)"}, "Cu1": {"Vzz_1e21_V_per_m2": -1.11, "asymmetry": 0.64, "isotope": "63Cu", "quadrupole_coupling_size_MHz": 5.88, "highest_NQR_line_MHz": 3.14}, "Cu2": {"Vzz_1e21_V_per_m2": 0.98, "asymmetry": 0.27, "isotope": "63Cu", "quadrupole_coupling_size_MHz": 5.22, "highest_NQR_line_MHz": 2.64}}}, "ground_state": {"method": "r²SCAN", "program": "our DFT code", "energy_above_hull_meV_per_atom": 24, "magnetic_order": "ferromagnetic"}, "notes_on_the_results": {"notes": ["By Löwdin's projections in our DFT code, Pt1's d orbitals hold 9.12 electrons, and dxy + dx²−y² − (dxz + dyz)/2 − dz² is +0.03, with z along the axis of Vzz; Pt2's d orbitals hold 9.08 electrons, and dxy + dx²−y² − (dxz + dyz)/2 − dz² is −0.11, with z along the axis of Vzz. These counts move charge from anions to cations, so they compare only between sites with like neighbours, and to about 0.03 electron. A positive imbalance makes Vzz more positive, but uneven p orbitals, which aren't counted, often outweigh it.", "The gradient at Pt1 and Pt2 is what is left of large parts that cancel.", "The gradient at Ni is less sure than the known error says. In our repeats of gradients over 0.3 × 10²¹ V/m² that passed our other checks, our DFT code's and VASP's sizes differed by over a quarter at 17 of 48 sites of Ni, against 4% of the sites of most other elements.", "We haven't compared a gradient at Pt1 and Pt2 with measurement, so the known error doesn't cover it."]}, "run_times": {"this_property": ["Our DFT code, r²SCAN single point with electric field gradients (9 atoms, 3,888 k-points, spin-polarised): 5.3 min on 16 vCPUs (Intel Xeon).", "Our DFT code, r²SCAN single point with electric field gradients on a coarser k-mesh as a check (9 atoms, 1,600 k-points, spin-polarised): 84 s on 16 vCPUs (Intel Xeon).", "Our DFT code, r²SCAN single point (9 atoms, 864 k-points, spin-polarised): 93 s on 16 vCPUs (AMD EPYC).", "Together these used 2.2 vCPU-hours."]}}